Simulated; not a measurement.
{"defect": "Si in place of C (an antisite)", "place": "3.0 Å into the 4H-SiC from interface 2, the C face, (000-1), of 4H-SiC under SiO₂", "stack": "SiO₂ on the polar faces of 4H-SiC (model 3)", "series": ["Si on the C site of 4H-SiC in a stack of SiO₂ on the polar faces of 4H-SiC (model 3), by its depth at interface 2, the C face, (000-1), of 4H-SiC under SiO₂"], "model": "The clean cell has 280 atoms and is 11.1 × 11.1 Å in the plane. It repeats 15 Å of 4H-SiC and 12 Å of amorphous SiO₂, with no vacuum. In the plane the 4H-SiC has r²SCAN's lattice constant (a = 3.078 Å). The film is one small, fully bonded network of about 2.2 g/cm³, which stands in for the glass. Interface 1 has 11 Si–O bonds to the film, with one C adatom on a hollow between three Si (the H3 site). Interface 2 has six C–Si and three C–O bonds to the film. The cell is one of 48 networks that were annealed by switching bonds under a model of springs, with eight H atoms on chosen sorts of site. The learned potential PET-MAD relaxed the lowest, and r²SCAN chose among eight for a low energy, a clean gap, a small field in the channel and a usual density. The cell was aged until 47 anneals and pushes with PET-MAD proposed nothing that r²SCAN put 0.01 eV lower. r²SCAN then relaxed its atoms and its period. A real interface has many local structures, and this is only one.", "method": "Plane-wave PAW DFT in our DFT code, with waves that fade out about a cutoff of 510 eV and end at 561, the one k-point (¼, ¼, ¼) and 0.01 eV of Gaussian smearing. The meta-GGA r²SCAN and the screened hybrid HSE06 each relaxed all the atoms, at a fixed lattice. The learned potential PET-MAD, which knows no charge, relaxed 50 starts near this site and proposed 10 forms. Rough neutral single points, and then the relaxed states' orbitals, suggested which charges could be stable with the Fermi level between about -0.2 and 3.4 eV on HSE06's scale below. No charge past ±4 was tried, nor past ±2 in a cell that differs from the clean one only by an O atom or an added H. r²SCAN relaxed the likeliest forms, and some that were built by rule, with the charge +4, +3, +2, +1, 0, −1 or −2. In each charge that it held, it also relaxed any new form among the lowest two that another learned potential found from those forms and 32 or more distortions. That search had two rounds, whose starts and forms are counted together, repeats included. The second had more and other distortions, and handed up to twice as many forms to r²SCAN. HSE06 relaxed the lowest of them and further starts, with the charge +3, +2, +1, 0, −1 or −2. Each charge's lowest state was then solved again, in every functional, with a free spin and a search for lower electronic states. A charge counts only if it stays at the defect. Its periodic images are removed by this study's own solution of Komsa and Pasquarello's model, with a Gaussian charge and a fitted dipole between layers of calculated permittivity, lined up at the far atoms. As a check, HSE06 relaxed each state again in a cell of twice the area, without that search. A layer's band edges are calculated apart, in the same functional on a k-mesh, and lined up by the potential at its inner atoms. They are the bulk material's, and lack a thin layer's confinement, though a monolayer's are those of the lone sheet. A crystal's have r²SCAN's shift from spin–orbit coupling, which nothing else has, and a glass's lie in the tails of its bands. No energy has vibrations or temperature.", "known_errors": "Against 10 measured levels of dangling bonds at Si and SiC under SiO₂, HSE06 was 0.58 eV off on average (28% of the gap). That failed our check, as it did no better between like cases than predicting no change. On Si its +1/0 levels were on average 0.31 eV too low (28%), and its 0/−1 levels 0.13 eV too high (12%). On SiC those of a C adatom over a second-layer C, which may not be the measured centre, were 2.01 eV too high (62%). On the hollow site, which was tried afterwards, its +1/0 level was 0.43 eV too low (13%), and its 0/−1 level 0.92 eV too high (28%). Against 46 measured levels of main-group defects in bulk crystals, placed in the middle of such stacks' channels, HSE06 gave a value for 43, and was 0.13 eV off on average (7% of the gap). That missed our marks, but beat predicting no change between like cases. Against 24 measured levels of transition metals placed likewise, HSE06 was 0.18 eV off on average (13% of the gap). That passed our check. Against 9 measured levels in insulators, which are less surely assigned, HSE06 gave a value for 7, and was 0.54 eV off on average (8% of the insulator's calculated gap), mostly too low. That missed our marks, but beat predicting no change between like cases. Against 36 measured valence offsets at insulators, HSE06 was 0.73 eV off on average (36% of their size), mostly too low. That missed our marks, but beat predicting no change between like cases. HSE06's isotropic hyperfine couplings were a median of 22% from 9 measured ones. That missed our marks, but beat predicting no change between like cases. This stack's HSE06 barrier for holes from 4H-SiC into amorphous SiO₂, at its (0001) face, is 0.30 eV (11%) under the median of 4 laboratories' measurements, which span 1.1 eV. This stack's HSE06 barrier for electrons from the valence edge of 4H-SiC into amorphous SiO₂, at its (0001) face, is 1.05 eV (18%) under one laboratory's measurement. A 4×4 k-mesh moved r²SCAN's formation energies of seven defects by up to 0.03 eV (about 1%) in a stack on Si that is 12 Å wide, and a Si vacancy's by 0.18 eV (about 5%) in one of 11 Å. The search for forms had one round unless the method says two, and it can miss a lower one, above all in a glass. After one round, a harder search put some charge over 0.1 eV lower in r²SCAN in 18 of 70 random defects, by 0.55 eV on average (19% of those formation energies) and up to 1.3. After two, a third round did so in 8 of 50 others, by 0.47 eV on average (23% of those formation energies) and up to 1.0. A state with fewer than two unpaired electrons had our DFT code's light search for lower electronic states, and its standard one lowered none of 180 such states. In 139 defects, VASP's r²SCAN levels on the same structures differed by 0.02 eV on average (0.8% of the first layer's HSE06 gap).", "notes": ["At a level outside the gap of 4H-SiC, one of the two charges would in time give its carrier to those bands. It stays at the defect here, since this thin cell's gap is wider or its own atoms hold it."], "conventions": "Edges, levels and orbitals count from each functional's own valence edge of 4H-SiC, where that layer comes nearest to the defect. A formation energy has the Fermi level there, and exchanges atoms with Si and graphite. A solid element has its r²SCAN structure, a dense k-mesh, and no spin unless it's Cr, Mn, Fe, Co or Ni. Atoms keep their numbers in the clean stack. The near atoms' places count from the defect's centre, with z across the layers. Each is at its periodic image nearest that, so a bond may cross the cell's edge. An IAO charge is an atom's charge in our DFT code's intrinsic atomic orbitals. A distortion includes any shift of whole layers against each other, which so small a cell can exaggerate.", "the_site_in_the_clean_stack_in_HSE06": {"atoms": [{"atom": "C44", "bonds_angstrom": ["Si 1.871", "Si 1.880", "Si 1.887", "Si 1.891"], "bond_angles_degrees": [108.5, 109.1, 109.4, 109.4, 110.1, 110.3], "iao_charge": -1.06}]}, "band_edges_eV": {"HSE06": {"4H-SiC": {"valence": 0.0, "conduction": 3.13}, "amorphous SiO₂": {"valence": -2.68, "conduction": 4.79}}, "HISS": {"4H-SiC": {"valence": 0.0, "conduction": 3.67}, "amorphous SiO₂": {"valence": -3.04, "conduction": 5.51}}, "TASK": {"4H-SiC": {"valence": 0.0, "conduction": 2.96}, "amorphous SiO₂": {"valence": -2.48, "conduction": 6.01}}, "r²SCAN": {"4H-SiC": {"valence": 0.0, "conduction": 2.6}, "amorphous SiO₂": {"valence": -2.25, "conduction": 4.11}}, "G₀W₀ from HSE06, in the bulk crystal, on HSE06's scale, with no like correction to the defect's levels": {"known_error": "G₀W₀'s edges aren't shown to be better than the hybrids'. It has no vertex terms or vibrations, its gap of Si is 1.41 eV, or 26% over the 1.12 measured at room temperature, and a start from r²SCAN made seven crystals' gaps 6 to 15% narrower.", "4H-SiC": {"valence": -0.68, "conduction": 3.01}}}, "lowest held charges as the Fermi level rises through the gap of 4H-SiC": {"HSE06": ["+1", "0"], "HISS": ["+1", "0", "−1"], "TASK": ["+1", "0"], "r²SCAN": ["+1", "0"]}, "charge_transition_levels": [{"charges": "+2/+1", "eV": {"HSE06": -0.23, "HISS": -0.1, "TASK": -0.38}, "against 4H-SiC": {"under the valence edge": ["HSE06", "HISS", "TASK"]}, "in_HSE06": {"both_charges_can_be_the_lowest": true, "mass_weighted_distortion_angstrom_root_u": 1.0, "from the edges of 4H-SiC, eV": {"over_valence": -0.23, "under_conduction": 3.36}, "from the edges of amorphous SiO₂, eV": {"over_valence": 2.45, "under_conduction": 5.02}, "at the fixed atoms of charge +2": {"vertical_level_eV": 0.19, "relaxation_energy_eV": 0.41}, "eV in a cell of twice the area": -0.16}}, {"charges": "+1/0", "eV": {"HSE06": 0.39, "HISS": 0.57, "TASK": 0.18, "r²SCAN": 0.15}, "against 4H-SiC": {"in the gap": ["HSE06", "HISS", "TASK", "r²SCAN"]}, "in_HSE06": {"both_charges_can_be_the_lowest": true, "mass_weighted_distortion_angstrom_root_u": 1.1, "from the edges of 4H-SiC, eV": {"over_valence": 0.39, "under_conduction": 2.74}, "from the edges of amorphous SiO₂, eV": {"over_valence": 3.07, "under_conduction": 4.4}, "at the fixed atoms of charge +1": {"vertical_level_eV": 0.81, "relaxation_energy_eV": 0.42}, "at the fixed atoms of charge 0": {"vertical_level_eV": 0.05, "relaxation_energy_eV": 0.35}, "eV in a cell of twice the area": 0.37}}, {"charges": "0/−1", "eV": {"HSE06": 3.28, "HISS": 3.5, "TASK": 3.01, "r²SCAN": 2.68}, "against 4H-SiC": {"over the conduction edge": ["HSE06", "TASK", "r²SCAN"], "in the gap": ["HISS"]}, "in_HSE06": {"both_charges_can_be_the_lowest": true, "mass_weighted_distortion_angstrom_root_u": 12.5, "note": "The two charges differ in their bonds, so the distortion and any relaxation energy include that rebonding, which may have a barrier.", "from the edges of 4H-SiC, eV": {"over_valence": 3.28, "under_conduction": -0.14}, "from the edges of amorphous SiO₂, eV": {"over_valence": 5.95, "under_conduction": 1.52}, "at the fixed atoms of charge −1": {"vertical_level_eV": 1.24, "relaxation_energy_eV": 2.03}, "eV in a cell of twice the area": 3.28}}], "U = E(q+1) + E(q−1) − 2E(q), in eV, by q": {"+1": {"HSE06": 0.62, "HISS": 0.67, "TASK": 0.56}, "0": {"HSE06": 2.88, "HISS": 2.93, "TASK": 2.83, "r²SCAN": 2.53}}, "charge_states": [{"charge": "+2", "formation_energy_eV": {"HSE06": 3.9, "HISS": 3.85}, "in_HSE06": {"net_spin_moment_mu_B": 2, "atoms": [{"atom": "Si281", "bonds_angstrom": {"C15": 1.846, "Si57": 2.28, "Si60": 2.287, "Si49": 2.419}, "bond_angles_degrees": [96.0, 96.5, 98.7, 100.8, 108.2, 152.4], "iao_charge": 0.36}, {"atom": "C15", "bonds_angstrom": {"Si29": 1.782, "Si281": 1.846, "Si28": 1.901, "Si30": 1.904}, "bond_angles_degrees": [88.3, 109.8, 111.6, 113.2, 113.7, 118.2], "iao_charge": -1.04, "iao_charge_in_the_clean_stack": -0.58}, {"atom": "O222", "bonds_angstrom": {"Si201": 1.613, "Si29": 1.644}, "bond_angles_degrees": [139.3], "iao_charge": -0.92, "iao_charge_in_the_clean_stack": -0.68}], "new_bonds_angstrom": {"C15–Si281": 1.85, "Si29–O222": 1.64, "Si49–Si281": 2.42, "Si57–Si281": 2.28, "Si60–Si281": 2.29}, "broken_bonds_angstrom": {"C15–O222": 2.51}, "largest_move_of_a_host_atom_angstrom": {"within 5 Å": 1.01, "beyond": 0.57}, "hirshfeld_spins": {"Si281": 0.51, "Si60": 0.17, "Si57": 0.16, "Si49": 0.09}, "hyperfine_couplings_MHz": [{"atom": "Si281", "isotope": "Si-29", "isotropic": -17.8, "principal_values": [-43.7, -42.9, 33.3]}, {"atom": "Si60", "isotope": "Si-29", "isotropic": 4.2, "principal_values": [-21.9, 17.0, 17.4]}, {"atom": "Si57", "isotope": "Si-29", "isotropic": 4.3, "principal_values": [-21.1, 16.8, 17.3]}, {"atom": "C39", "isotope": "C-13", "isotropic": 10.8, "principal_values": [5.8, 7.5, 19.2]}], "localised_orbitals": [{"eV": -0.01, "spin": "down", "filling": 0.0, "share_on_the_near_atoms": 0.74, "largest_shares": {"Si281": 0.24, "Si57": 0.1, "Si60": 0.09, "C41": 0.07}}, {"eV": 0.15, "spin": "down", "filling": 0.0, "share_on_the_near_atoms": 0.72, "largest_shares": {"Si281": 0.26, "Si49": 0.08, "Si60": 0.07, "Si57": 0.06}}, {"eV": 2.49, "spin": "up", "filling": 0.0, "share_on_the_near_atoms": 0.66, "largest_shares": {"Si281": 0.21, "Si49": 0.16, "C15": 0.1, "C64": 0.05}}], "included_correction_for_periodic_images_eV": 0.32, "near_atoms_angstrom": {"Si281": [0.03, -0.04, -0.08], "C15": [0.92, -0.84, -1.49], "Si57": [-0.74, -1.86, 1.04], "Si60": [1.84, 0.79, 1.05], "Si49": [-1.58, 1.52, 0.83], "Si29": [-0.03, 0.18, -2.6], "C43": [0.66, -2.86, 0.38], "C45": [2.91, -0.55, 0.37], "C39": [1.95, 2.43, 0.18], "C41": [-2.38, -2.03, 0.17], "Si28": [0.59, -2.71, -1.47], "C12": [-1.87, -0.29, -2.53], "Si30": [2.79, -0.46, -1.51], "C6": [0.23, 2.01, -2.49], "C72": [-0.65, -1.57, 2.83], "C75": [1.55, 0.7, 2.84], "C64": [-1.47, 1.41, 2.7], "O222": [0.86, -0.23, -3.92], "Si201": [0.73, -1.13, -5.25]}}, "change of HSE06's formation energy in a cell of twice the area, eV": 0.01}, {"charge": "+1", "formation_energy_eV": {"HSE06": 3.68, "HISS": 3.76, "r²SCAN": 3.95}, "in_HSE06": {"net_spin_moment_mu_B": 1, "atoms": [{"atom": "Si281", "bonds_angstrom": {"C15": 1.875, "Si57": 2.198, "Si60": 2.203, "Si49": 2.4}, "bond_angles_degrees": [96.1, 96.6, 99.1, 100.9, 112.3, 150.3], "iao_charge": 0.21}, {"atom": "C15", "bonds_angstrom": {"Si29": 1.773, "Si281": 1.875, "Si28": 1.891, "Si30": 1.896}, "bond_angles_degrees": [88.4, 109.2, 112.2, 112.3, 113.9, 118.4], "iao_charge": -1.03, "iao_charge_in_the_clean_stack": -0.58}, {"atom": "O222", "bonds_angstrom": {"Si201": 1.609, "Si29": 1.655}, "bond_angles_degrees": [139.5], "iao_charge": -0.92, "iao_charge_in_the_clean_stack": -0.68}], "new_bonds_angstrom": {"C15–Si281": 1.88, "Si29–O222": 1.65, "Si49–Si281": 2.4, "Si57–Si281": 2.2, "Si60–Si281": 2.2}, "broken_bonds_angstrom": {"C15–O222": 2.52}, "largest_move_of_a_host_atom_angstrom": {"within 5 Å": 0.98, "beyond": 0.57}, "hirshfeld_spins": {"Si281": 0.27, "Si49": 0.1, "Si60": 0.07, "Si57": 0.06}, "hyperfine_couplings_MHz": [{"atom": "Si281", "isotope": "Si-29", "isotropic": -10.9, "principal_values": [-112.9, 39.0, 41.1]}, {"atom": "Si49", "isotope": "Si-29", "isotropic": -11.6, "principal_values": [-40.6, 2.2, 3.6]}, {"atom": "Si60", "isotope": "Si-29", "isotropic": -5.0, "principal_values": [-26.2, 4.8, 6.4]}, {"atom": "Si57", "isotope": "Si-29", "isotropic": -3.9, "principal_values": [-24.2, 5.4, 7.1]}], "localised_orbitals": [{"eV": 0.62, "spin": "down", "filling": 0.0, "share_on_the_near_atoms": 0.7, "largest_shares": {"Si281": 0.25, "Si49": 0.1, "Si60": 0.06, "Si57": 0.06}}, {"eV": 3.06, "spin": "up", "filling": 0.0, "share_on_the_near_atoms": 0.61, "largest_shares": {"Si281": 0.2, "Si49": 0.15, "C15": 0.09, "C64": 0.05}}], "included_correction_for_periodic_images_eV": 0.08, "near_atoms_angstrom": {"Si281": [0.05, -0.05, -0.03], "C15": [0.93, -0.85, -1.48], "Si57": [-0.76, -1.81, 1.0], "Si60": [1.79, 0.81, 1.01], "Si49": [-1.57, 1.51, 0.82], "Si29": [-0.03, 0.17, -2.56], "C43": [0.65, -2.87, 0.39], "C45": [2.91, -0.54, 0.38], "Si28": [0.59, -2.71, -1.46], "C12": [-1.87, -0.3, -2.53], "C39": [2.0, 2.47, 0.2], "C41": [-2.41, -2.07, 0.18], "Si30": [2.78, -0.46, -1.5], "C6": [0.23, 2.01, -2.48], "C72": [-0.66, -1.57, 2.83], "C75": [1.55, 0.7, 2.84], "C64": [-1.47, 1.4, 2.7], "O222": [0.85, -0.22, -3.91], "Si201": [0.72, -1.12, -5.24]}}, "change of HSE06's formation energy in a cell of twice the area, eV": 0.08, "higher_forms_without_the_electronic_search": {"r²SCAN": [{"eV_higher": 0.23, "net_spin_moment_mu_B": 1, "new_bonds_angstrom": {"Si29–Si281": 2.16, "Si49–Si281": 2.21, "Si57–Si281": 2.17, "Si60–Si281": 2.16}}, {"eV_higher": 0.68, "net_spin_moment_mu_B": 1, "new_bonds_angstrom": {"C15–Si281": 2.04, "Si29–Si281": 2.23, "Si30–O222": 1.63, "Si49–Si281": 2.35, "Si57–Si281": 2.17, "Si60–Si281": 2.15}, "broken_bonds_angstrom": {"C15–O222": 2.59, "Si30–C45": 2.89}}]}}, {"charge": "0", "formation_energy_eV": {"HSE06": 4.07, "HISS": 4.33, "r²SCAN": 4.1}, "in_HSE06": {"net_spin_moment_mu_B": 0, "atoms": [{"atom": "Si281", "bonds_angstrom": {"C15": 1.92, "Si57": 2.169, "Si60": 2.171, "Si49": 2.281}, "bond_angles_degrees": [97.1, 98.6, 99.5, 100.1, 109.4, 149.3], "iao_charge": 0.04}, {"atom": "C15", "bonds_angstrom": {"Si29": 1.76, "Si28": 1.888, "Si30": 1.894, "Si281": 1.92}, "bond_angles_degrees": [87.2, 109.7, 111.3, 112.5, 114.6, 119.1], "iao_charge": -1.03, "iao_charge_in_the_clean_stack": -0.58}, {"atom": "O222", "bonds_angstrom": {"Si201": 1.603, "Si29": 1.671}, "bond_angles_degrees": [139.7], "iao_charge": -0.92, "iao_charge_in_the_clean_stack": -0.68}], "new_bonds_angstrom": {"C15–Si281": 1.92, "Si29–O222": 1.67, "Si49–Si281": 2.28, "Si57–Si281": 2.17, "Si60–Si281": 2.17}, "broken_bonds_angstrom": {"C15–O222": 2.53}, "largest_move_of_a_host_atom_angstrom": {"within 5 Å": 0.94, "beyond": 0.58}, "localised_orbitals": [{"eV": 0.08, "spin": "both", "filling": 1.0, "share_on_the_near_atoms": 0.69, "largest_shares": {"Si281": 0.2, "Si60": 0.09, "Si57": 0.09, "C39": 0.07}}, {"eV": 0.23, "spin": "both", "filling": 1.0, "share_on_the_near_atoms": 0.63, "largest_shares": {"Si281": 0.2, "Si49": 0.07, "Si57": 0.05, "Si60": 0.05}}], "included_correction_for_periodic_images_eV": 0.0, "near_atoms_angstrom": {"Si281": [0.0, 0.0, 0.0], "C15": [0.91, -0.84, -1.47], "Si57": [-0.71, -1.79, 1.01], "Si60": [1.76, 0.75, 1.02], "Si49": [-1.56, 1.49, 0.75], "Si29": [-0.05, 0.18, -2.53], "C43": [0.66, -2.89, 0.4], "C45": [2.93, -0.55, 0.39], "Si28": [0.59, -2.7, -1.44], "C39": [1.98, 2.44, 0.21], "C41": [-2.39, -2.06, 0.19], "C12": [-1.88, -0.29, -2.53], "Si30": [2.77, -0.46, -1.48], "C6": [0.22, 2.02, -2.48], "C72": [-0.65, -1.59, 2.85], "C75": [1.56, 0.69, 2.87], "C64": [-1.46, 1.4, 2.68], "O222": [0.82, -0.19, -3.92], "Si201": [0.7, -1.11, -5.22]}}, "change of HSE06's formation energy in a cell of twice the area, eV": 0.06, "higher_forms_without_the_electronic_search": {"HSE06": [{"eV_higher": 0.08, "net_spin_moment_mu_B": 0, "new_bonds_angstrom": {"Si29–Si281": 2.16, "Si49–Si281": 2.16, "Si57–Si281": 2.15, "Si60–Si281": 2.16}}], "r²SCAN": [{"eV_higher": 0.19, "net_spin_moment_mu_B": 0, "new_bonds_angstrom": {"Si29–Si281": 2.15, "Si49–Si281": 2.15, "Si57–Si281": 2.15, "Si60–Si281": 2.15}}, {"eV_higher": 0.95, "net_spin_moment_mu_B": 0, "new_bonds_angstrom": {"C15–Si281": 2.05, "Si29–Si281": 2.24, "Si30–O222": 1.77, "Si49–Si281": 2.31, "Si57–Si281": 2.16, "Si60–Si281": 2.16}, "broken_bonds_angstrom": {"C15–O222": 2.46}}]}}, {"charge": "−1", "formation_energy_eV": {"HSE06": 7.35, "HISS": 7.82, "r²SCAN": 6.78}, "in_HSE06": {"net_spin_moment_mu_B": 1, "atoms": [{"atom": "Si281", "bonds_angstrom": {"Si60": 2.154, "Si49": 2.156, "Si57": 2.161, "Si29": 2.162}, "bond_angles_degrees": [107.8, 108.0, 109.0, 109.4, 111.0, 111.5], "iao_charge": -0.21}, {"atom": "C15", "bonds_angstrom": {"Si29": 1.794, "Si28": 1.824, "Si30": 1.827}, "bond_angles_degrees": [118.1, 120.0, 121.6], "iao_charge": -0.91, "iao_charge_in_the_clean_stack": -0.58}, {"atom": "O222", "bonds_angstrom": {"Si201": 1.589, "Si30": 1.728}, "bond_angles_degrees": [140.9], "iao_charge": -0.94, "iao_charge_in_the_clean_stack": -0.68}, {"atom": "Si30", "bonds_angstrom": {"O222": 1.728, "C15": 1.827, "C4": 1.858, "C1": 1.886}, "bond_angles_degrees": [87.8, 93.4, 95.7, 116.3, 120.0, 123.2], "iao_charge": 1.24, "iao_charge_in_the_clean_stack": 1.1}, {"atom": "C45", "bonds_angstrom": {"Si52": 1.804, "Si60": 1.822, "Si59": 1.842}, "bond_angles_degrees": [103.0, 110.4, 111.6], "iao_charge": -1.12, "iao_charge_in_the_clean_stack": -1.08}], "new_bonds_angstrom": {"Si29–Si281": 2.16, "Si30–O222": 1.73, "Si49–Si281": 2.16, "Si57–Si281": 2.16, "Si60–Si281": 2.15}, "broken_bonds_angstrom": {"C15–O222": 2.46, "Si30–C45": 2.53}, "largest_move_of_a_host_atom_angstrom": {"within 5 Å": 1.08, "beyond": 0.6}, "hirshfeld_spins": {"C15": 0.48}, "hyperfine_couplings_MHz": [{"atom": "C15", "isotope": "C-13", "isotropic": 59.8, "principal_values": [0.6, 1.0, 177.8]}, {"atom": "Si281", "isotope": "Si-29", "isotropic": -51.0, "principal_values": [-73.2, -40.9, -38.8]}, {"atom": "Si49", "isotope": "Si-29", "isotropic": -38.8, "principal_values": [-49.5, -33.9, -33.1]}, {"atom": "O222", "isotope": "O-17", "isotropic": -14.7, "principal_values": [-32.7, -5.7, -5.6]}], "localised_orbitals": [{"eV": 0.52, "spin": "down", "filling": 1.0, "share_on_the_near_atoms": 0.69, "largest_shares": {"Si281": 0.19, "Si57": 0.09, "C43": 0.06, "Si60": 0.05}}, {"eV": 0.69, "spin": "up", "filling": 1.0, "share_on_the_near_atoms": 0.67, "largest_shares": {"C45": 0.17, "Si281": 0.14, "Si49": 0.06, "Si60": 0.06}}, {"eV": 0.77, "spin": "down", "filling": 1.0, "share_on_the_near_atoms": 0.65, "largest_shares": {"C45": 0.22, "Si281": 0.12, "Si49": 0.06, "Si60": 0.04}}, {"eV": 1.4, "spin": "up", "filling": 1.0, "share_on_the_near_atoms": 0.76, "largest_shares": {"C15": 0.32, "Si281": 0.12, "C45": 0.08, "Si29": 0.06}}, {"eV": 3.37, "spin": "down", "filling": 0.0, "share_on_the_near_atoms": 0.7, "largest_shares": {"C15": 0.41, "Si281": 0.08}}], "included_correction_for_periodic_images_eV": 0.08, "near_atoms_angstrom": {"Si281": [-0.19, 0.22, 0.22], "Si29": [-0.21, 0.28, -1.94], "Si57": [-0.71, -1.74, 0.95], "Si60": [1.78, 0.74, 0.93], "C15": [1.03, -1.01, -1.97], "Si49": [-1.68, 1.61, 0.94], "C43": [0.65, -2.84, 0.32], "C45": [2.88, -0.56, 0.28], "C12": [-1.93, -0.26, -2.4], "C41": [-2.41, -2.03, 0.21], "C39": [1.97, 2.47, 0.2], "C6": [0.24, 2.02, -2.45], "Si28": [0.63, -2.74, -1.55], "C72": [-0.67, -1.55, 2.83], "C75": [1.53, 0.72, 2.83], "Si59": [2.36, -2.21, 0.89], "C64": [-1.54, 1.48, 2.82], "Si30": [2.77, -0.52, -2.25], "C1": [3.34, 1.27, -2.33], "Si52": [4.49, -0.08, 0.93], "O222": [2.44, -0.6, -3.95], "C4": [4.11, -1.82, -2.27], "Si201": [1.38, -1.2, -4.97]}}, "change of HSE06's formation energy in a cell of twice the area, eV": 0.06, "higher_forms_without_the_electronic_search": {"HSE06": [{"eV_higher": 0.07, "net_spin_moment_mu_B": 1, "new_bonds_angstrom": {"Si29–O222": 1.77, "Si29–Si281": 2.33, "Si49–Si281": 2.23, "Si57–Si281": 2.17, "Si60–Si281": 2.18, "Si215–O222": 2.15}, "broken_bonds_angstrom": {"C15–O222": 2.52}}], "r²SCAN": [{"eV_higher": 0.12, "net_spin_moment_mu_B": 1, "new_bonds_angstrom": {"Si29–O222": 1.81, "Si29–Si281": 2.32, "Si49–Si281": 2.2, "Si57–Si281": 2.17, "Si60–Si281": 2.17, "Si215–O222": 2.06}, "broken_bonds_angstrom": {"C15–O222": 2.49}}]}}], "to_add_to_HSE06's_formation_energies_eV": {"with Si from 4H-SiC that is in equilibrium with the element C": 0.55, "with C from 4H-SiC that is in equilibrium with the element Si": -0.55}, "charges_tried_and_not_held": {"HSE06": {"+3": "a hole lay in the stack's own filled states, wholly or in part", "−2": "the charge or a change of bonds went elsewhere in the stack"}, "r²SCAN": {"+4": "a hole lay in the stack's own filled states, wholly or in part", "+3": "a hole lay in the stack's own filled states, wholly or in part", "−2": "the charge or a change of bonds went elsewhere in the stack"}}, "agreement_of_the_functionals": {"formation_energies_of_one_sign": "4 of 4"}, "run_times": ["r²SCAN relaxation in our DFT code, 32 runs (280 atoms): 40 to 833 s each on 16 vCPUs (AMD EPYC, Intel Xeon, Intel Xeon 6975P-C).", "search of the defect's forms with the learned potential PET-MAD, 2 runs (280 atoms): 286 to 359 s each on 16 vCPUs (Intel Xeon).", "r²SCAN single point with a search for lower states in our DFT code, 9 runs (280 atoms): 90 to 1,534 s each on 16 vCPUs (AMD EPYC, Intel Xeon, Intel Xeon 6975P-C).", "r²SCAN rough single points on the proposed forms in our DFT code, 3 runs (280 atoms): 26 to 122 s each on 16 vCPUs (AMD EPYC, AMD EPYC 9755).", "relaxations with a learned potential, and not DFT, 8 runs (280 atoms): 6 to 16 s each on one shared H100.", "HSE06 relaxation in our DFT code, 8 runs (280 atoms): 263 to 3,009 s each on 16 vCPUs (AMD EPYC, Intel Xeon, Intel Xeon 6975P-C).", "HSE06 single point with a search for lower states in our DFT code (280 atoms): 31 s on one H200.", "HSE06 relaxation in our DFT code, 5 runs (280 to 560 atoms): 25 to 93 s each on one H100.", "HSE06 single point with a search for lower states in our DFT code, 8 runs (280 atoms): 30 to 125 s each on one H100.", "HISS single point with a search for lower states in our DFT code, 4 runs (280 atoms): 58 to 162 s each on one H100.", "HISS single point with a search for lower states in our DFT code (280 atoms): 70 s on one H200.", "TASK single point with a search for lower states in our DFT code, 4 runs (280 atoms): 12 to 30 s each on one H100.", "TASK single point with a search for lower states in our DFT code (280 atoms): 89 s on 16 vCPUs (AMD EPYC).", "r²SCAN relaxation in our DFT code (280 atoms): 26 s on one H100.", "HSE06 relaxation in our DFT code (560 atoms): 70 s on one H200."]}